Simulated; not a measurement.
{"formula": "TiCoNiSn", "space_group": "F-43m", "property": "Bader charges", "method": {"name": "r²SCAN, with Bader's analysis of the density", "program": "our DFT code", "known_error": "In our tests on over 100 crystals, our DFT code's and VASP's mean charges of an element differed by 0.01 e in the median, and by about 0.3 e at most, in perchlorates, where our DFT code's match a calculation with all the electrons."}, "notes": ["A Bader charge is not an oxidation state: in a salt it's usually smaller, and in an alloy it also counts how the atoms share the space.", "Our own script averages the atoms' charges, and gives any maximum of the density on a bond between two like atoms of a non-metal or metalloid to those atoms.", "Electrons between the atoms, as in an electride, count as an atom's unless the density has a maximum there.", "The values leave out spin–orbit coupling.", "The remaining notes are on the crystal's structure and ground state.", "r²SCAN puts the magnetic metals Cr, Fe and Co too low in energy beside many of their compounds, so one that has been made can seem unstable, most of all where that element is among its competing phases.", "r²SCAN can give a metal moments that are too large, or that the real one lacks, and can choose the wrong order."], "caution": "The crystal's structure or ground state is in some doubt; see the notes after the results.", "structure": {"cell": {"a": 6.081}, "sites": [["Ti", "4a", 0, 0, 0], ["Co", "4c", 0.25, 0.25, 0.25], ["Ni", "4d", 0.75, 0.75, 0.75], ["Sn", "4b", 0.5, 0.5, 0.5]], "relaxed_in": "r²SCAN", "starting_structure": "a calculated one from the Materials Project"}, "values": {"mean_charges_e": {"Ti": 1.34, "Co": -0.59, "Ni": -0.71, "Sn": -0.04}, "mean_basin_volumes_Å3": {"Ti": 10.1, "Co": 14.2, "Ni": 14.1, "Sn": 17.9}}, "ground_state": {"method": "r²SCAN", "program": "our DFT code", "energy_above_hull_meV_per_atom": 82, "magnetic_order": "antiferromagnetic"}, "notes_on_the_results": {"notes": ["The remaining notes are on the crystal's structure and ground state.", "In its magnetic order, a distortion shifts atoms by up to 0.02 Å, which is averaged out in the structure that is given."]}, "run_times": {"this_property": ["Our DFT code, r²SCAN single point with Bader charges (8 atoms, 864 k-points, spin-polarised): 28 s on 16 vCPUs (AMD EPYC)."]}}